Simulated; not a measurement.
{"formula": "YbFeF6", "space_group": "R-3", "property": "magnetic ordering temperature, exchange couplings and magnons", "method": {"name": "r²SCAN+U (U = 2.5 eV on Fe) fit to collinear orders' energies, with a classical Monte Carlo", "program": "The DFT code and UppASD 6.0.2", "known_error": "On oxides and fluorides with a U it was mostly too low, and came within a quarter of the measured ordering temperature for 7 of 9 in our first test but only 1 of 11 in a second, where it gave 0.1 to 2 times the measured one, and it was far too high for a ferromagnetic iodide."}, "notes": ["These values belong to the calculated collinear order, which may well not be the real one, and another order would have others.", "The Curie–Weiss temperature is much rougher than an ordering temperature, and can have the wrong sign where couplings compete.", "With a U the couplings and magnons may still be too strong. Classical spins order too low, which can hide that in the temperature.", "The remaining notes are on the crystal's structure and ground state.", "r²SCAN binds trivalent Yb too weakly, by about 0.6 eV for each Yb atom beyond its usual error, and divalent YbCl₂ by 0.4, in our tests against measurement. It also puts Yb's filled 4f levels too high, which narrows the gap of a compound of divalent Yb or closes it.", "Beside the open 4f shell of trivalent Ce, Eu or Yb, the gap in r²SCAN+U usually opens at the 4f levels, and was 4 to 8 times too narrow in our tests on five oxides.", "With spin–orbit coupling a gap in r²SCAN+U is usually too narrow, so it needn't be nearer the real one than the gap without.", "r²SCAN+U can choose the wrong magnetic order, or give one to a crystal that really has none."], "caution": "Some of these results are doubtful; see the notes after them.", "values": {"curie_temperature_K": null}, "structure": {"cell": {"a": 5.509, "c": 14.025}, "sites": [["Yb", "3a", 0, 0, 0], ["Fe", "3b", 0, 0, 0.5], ["F", "18f", 0.0837, 0.3535, 0.0869]], "relaxed_in": "r²SCAN+U (U = 2.5 eV on Fe)", "starting_structure": "a calculated one from the Open Quantum Materials Database"}, "ground_state": {"method": "r²SCAN+U", "program": "dft", "energy_above_hull_meV_per_atom": 41, "magnetic_order": "ferrimagnetic", "kind_of_order_is_decided_in_this_method": false}, "notes_on_the_results": {"notes": ["The fit is too poor for any of the figures below to be given as a value. Such a misfit comes from couplings of more than two spins, from orbitals that are filled differently in different orders, or from longer couplings than could be fitted.", "The couplings are from the energies of collinear orders, with the relaxed crystal held. 19 runs were made, in cells of up to 32 atoms, of which 2 are left out, for moments that changed their sizes or directions. The k-meshes have 16 to 64 points.", "They are fitted to E = −Σ J e·e over pairs of unit vectors, so a positive J favours parallel spins. There are 7 couplings, out to 7.0 Å, which take in those of longer bonds. Of the couplings, 5 are too small to tell from none, and taken as none. The fit misses the energies by 41 meV per spin, where those energies span 190 meV per spin. The spins are Yb 1.0 and Fe 5.0 μB, by the orders' net moments. Spin–orbit coupling is left out, and the functional describes the f moments of Yb badly, so what follows may be far from the truth.", "The chief couplings in meV, each with the first atom's number of such neighbours and how their spins lie: Yb–Fe −20.3 (6 at 3.95 Å, opposed); Fe–Fe +25.4 (6 at 5.65 Å, parallel).", "All of one atom's couplings add up to: Yb +122, Fe +274 meV. In such a sum each counts as positive where it favours this order. In the model, parallel spins lie 122 meV per spin above this order, with the structure held.", "In the model this order is stable against every small turn, so no spiral, canting or other order lies lower.", "In a classical Monte Carlo (UppASD) it orders at 650 K, against 850 K in mean field. The Curie–Weiss temperature is +385 K for these classical spins. In a ferrimagnet the Curie–Weiss temperature describes only the susceptibility far above the transition, and says little about the transition itself.", "Magnons, by UppASD's linear spin-wave theory without anisotropy: their band is 244 meV wide, and the stiffness D of ħω = Dq² is 662 meV Å², the geometric mean of three principal values that run from 500 to 1200. That is an exchange stiffness A of 8.6 pJ/m.", "With the same couplings, quantum spins that all had one S would have mean-field and Curie–Weiss temperatures (S + 1)/S times as large as these classical ones. But the model's moments differ in size, and if the real spins do too, no such factor holds.", "The remaining notes are on the crystal's structure and ground state.", "The crystal's relaxation moved far from the starting structure.", "The magnetic order is undecided, since the states that were compared may fill their orbitals differently."]}, "run_times": {"this_property": ["r²SCAN+U single point, 13 runs (spin-polarised): from 39 s (8 atoms, 4×4×4 k-mesh) to 15 min (16 atoms, 36 k-points) on 4 vCPUs (Intel Xeon), summing to 70 min.", "r²SCAN+U single point, 6 runs (32 atoms, 16 k-points, spin-polarised): 2.7 to 11 min each on 16 vCPUs, summing to 48 min.", "r²SCAN+U single point, with its SCF unconverged (32 atoms, 16 k-points, spin-polarised): 4.6 min on 16 vCPUs (Intel Xeon).", "UppASD, classical Heisenberg Monte Carlo temperature scan with the model's ground state and spin waves (2 spins and 9 couplings per cell, supercells of some thousands of spins): 13 s on 16 vCPUs (Intel Xeon).", "Together these used 19 vCPU-hours."]}}